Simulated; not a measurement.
{"formula": "Y5Si2Bi", "space_group": "I4/mcm", "property": "a calculation that gave no result", "of": {"calculation": "magnetocrystalline anisotropy", "settings": {"functional": "r2SCAN", "self-consistent": false}}, "method": {"name": "magnetocrystalline anisotropy, for the crystal as relaxed in r²SCAN", "program": "dft"}, "caution": "The crystal's structure or ground state is in some doubt; see the notes after the results.", "structure": {"cell": {"a": 7.852, "c": 13.687}, "sites": [["Y", "4c", 0, 0, 0], ["Y", "16l", 0.1562, 0.6562, 0.1383], ["Si", "8h", 0.3522, 0.8522, 0], ["Bi", "4a", 0, 0, 0.25]], "relaxed_in": "r²SCAN", "starting_structure": "a calculated one from the Alexandria database"}, "ground_state": {"method": "r²SCAN", "program": "dft", "energy_above_hull_meV_per_atom": 27, "magnetic_order": "ferromagnetic"}, "notes_on_the_results": {"notes": ["The anisotropy is not settled, since the spins' response to spin–orbit coupling could not be solved.", "The remaining notes are on the crystal's structure and ground state.", "DFT often gives a metal weak moments that the real one lacks, so this one's may not be real."]}, "run_times": {"this_calculation": ["r²SCAN single point with force-theorem magnetic anisotropy, stopped by an error (16 atoms, 5×5×5 k-mesh, spin-polarised): 98 s on 16 vCPUs (AMD EPYC)."]}}